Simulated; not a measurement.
{"formula": "Sr3CuZn2", "space_group": "Pnma", "property": "Bader charges", "method": {"name": "r²SCAN, with Bader's analysis of the density", "program": "our DFT code", "known_error": "In our tests on over 100 crystals, our DFT code's and VASP's mean charges of an element differed by 0.01 e in the median, and by about 0.3 e at most, in perchlorates, where our DFT code's match a calculation with all the electrons."}, "notes": ["Sites are numbered by element in the order of the structure's list, and are given only where an element's atoms differ by 0.05 e or more.", "A Bader charge is not an oxidation state: in a salt it's usually smaller, and in an alloy it also counts how the atoms share the space.", "Our own script averages the atoms' charges, and gives any maximum of the density on a bond between two like atoms of a non-metal or metalloid to those atoms.", "Electrons between the atoms, as in an electride, count as an atom's unless the density has a maximum there."], "structure": {"cell": {"a": 12.637, "b": 4.422, "c": 13.244}, "sites": [["Sr", "4c", 0.0604, 0.25, 0.125], ["Sr", "4c", 0.2087, 0.25, 0.8005], ["Sr", "4c", 0.3847, 0.25, 0.0566], ["Cu", "4c", 0.1242, 0.25, 0.3684], ["Zn", "4c", 0.2916, 0.25, 0.4845], ["Zn", "4c", 0.4616, 0.25, 0.8178]], "relaxed_in": "r²SCAN", "starting_structure": "a calculated one from the Alexandria database"}, "values": {"mean_charges_e": {"Sr": 1.21, "Cu": -1.02, "Zn": -1.31}, "charges_of_unlike_sites_e": {"Zn1": -1.5, "Zn2": -1.12}, "mean_basin_volumes_Å3": {"Sr": 24.9, "Cu": 28.0, "Zn": 41.1}}, "ground_state": {"method": "r²SCAN", "program": "our DFT code", "energy_above_hull_meV_per_atom": 20, "magnetic_order": "none"}, "run_times": {"this_property": ["Our DFT code, r²SCAN single point with Bader charges (24 atoms, 126 k-points): 41 s on 16 vCPUs (AMD EPYC)."]}}